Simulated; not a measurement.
{"formula": "RbOsF6", "space_group": "R-3m", "property": "relaxed structure and formation energy", "method": {"name": "r²SCAN", "program": "dft", "known_error": "On oxides and halides in our tests, it missed measured formation enthalpies by 0.07 eV per atom and volumes by 1% on average. Its competing phases and elements may have used any of our builds. Put on one zero, their energies agreed within 0.13 meV per atom in nine of ten, but about one magnetic run in fifty ended in another state."}, "notes": ["A learned potential took the relaxation's first steps, and DFT finished it. No distortion of lower symmetry was looked for, except any that an order of spins or orbitals brings, so the crystal may be unstable against one.", "The values with spin–orbit coupling rest on a further run, with no atom moved and the spins started along c. All the others leave it out.", "The hull is built from a list of measured and predicted phases of these elements, in the same method. Most of those were relaxed by a learned potential and then loosely by DFT, which in a few left the potential's cell as it was.", "In our tests the cohesive energies of 22 transition metals missed by 0.4 eV per atom on average, and a compound carries its elements' errors in proportion.", "The formation energy is relative to bcc Rb, hcp Os and F₂ molecules.", "Its gap is called direct or indirect in the zone of the magnetic cell, which is twice as large as the crystal's primitive cell and folds its bands.", "With spin–orbit coupling a gap in r²SCAN is usually too narrow, so it needn't be nearer the real one than the gap without.", "The magnetic orders were compared without spin–orbit coupling, which is strong on Os, and can change which is lowest.", "r²SCAN can choose the wrong magnetic order, or give one to a crystal that really has none."], "caution": "Some of these results are doubtful; see the notes after them.", "values": {"formation_energy_eV_per_atom": -2.414, "energy_above_hull_meV_per_atom": 0, "cohesive_energy_eV_per_atom": 4.18, "band_gap_eV": 2.28, "gap_is_direct": true, "least_direct_gap_eV": 2.28, "density_g_per_cm3": 4.92, "volume_Å3_per_atom": 16.45, "magnetic_order": "antiferromagnetic", "kind_of_order_is_decided_in_this_method": true, "net_moment_μB_per_formula_unit": 0.0, "formation_energy_with_spin_orbit_eV_per_atom": -2.415, "band_gap_with_spin_orbit_eV": 1.84, "dimensions_of_bonding": 3, "is_polar": false, "nearest_neighbours_Å": {"Os–F": 1.89, "Rb–F": 2.95}, "neighbours": {"Rb": "12 F (6 at 2.95 and 6 at 3.09 Å)", "Os": "6 F at 1.89 Å [OsF₆ octahedron]", "F": "1 Os at 1.89 Å and 2 Rb at 2.95 and 3.09 Å"}, "shortest_distances_of_other_pairs_Å": {"Rb–Os": 3.81}, "lowest_mixture_of_other_formulas": [{"formula": "Rb2OsF6", "space_group": "P-3m1", "share_of_atoms": 0.562, "formation_energy_eV_per_atom": -2.527, "structure_is_by_analogy": true}, {"formula": "OsF6", "space_group": "Pnma", "share_of_atoms": 0.438, "formation_energy_eV_per_atom": -1.898}], "energy_above_that_mixture_meV_per_atom": -162}, "structure": {"cell": {"a": 7.733, "c": 7.623}, "sites": [["Rb", "3a", 0, 0, 0], ["Os", "3b", 0, 0, 0.5], ["F", "18h", 0.1136, 0.8864, 0.6468]], "relaxed_in": "r²SCAN", "before_relaxation": {"source": "a calculated one from the Alexandria database", "space_group": "R-3m", "cell": {"a": 7.898, "c": 7.818}, "sites": [["Rb", "3a", 0, 0, 0], ["Os", "3b", 0, 0, 0.5], ["F", "18h", 0.113, 0.887, 0.6449]]}}, "notes_on_the_results": {"notes": ["Another structure of this formula, one built by analogy with a form of KOsF₆, in space group R-3, lies 2 meV per atom below the crystal, which counts as a tie, and its volume is about 2% smaller.", "The relaxed crystal is itself among the listed phases, one built by analogy with a form of RbRuF₆.", "Without a U, the gap in r²SCAN of a compound with moments on an open d shell can be several times too narrow."]}, "run_times": {"relaxation_and_ground_state": ["The learned potential PET-MAD, first guess at the structure, which DFT may not use (8 atoms): 10 s on 4 vCPUs (AMD EPYC).", "r²SCAN single point, 10 runs: from 4 s (8 atoms, 54 k-points, light settings) to 15 s (8 atoms, 320 k-points, spin-polarised) on 4 vCPUs (AMD EPYC), summing to 93 s.", "r²SCAN single point (16 atoms, 175 k-points, spin-polarised): 10 s on 16 vCPUs (AMD EPYC).", "r²SCAN relaxation (8 atoms, 108 k-points, spin-polarised, 5 steps): 13 s on 4 vCPUs (AMD EPYC).", "r²SCAN single point with band energies, 2 runs (16 atoms, 175 k-points, spin-polarised): 13 s (bands at 33 k-points) and 14 s (bands at 50 k-points) on 16 vCPUs (AMD EPYC).", "r²SCAN single point with band energies (16 atoms, 3×3×3 k-mesh, bands at 8 k-points, spin-polarised): 12 s on 4 vCPUs (AMD EPYC).", "r²SCAN+SOC single point with band energies, 2 runs (16 atoms, 3×3×3 k-mesh): 10 s (with a search for the band edges over many further k-points) and 12 s (bands at 8 k-points) on 16 vCPUs (AMD EPYC).", "Together these used 24 vCPU-minutes."]}}